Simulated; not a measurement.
{"formula": "K2HfF6", "space_group": "C2/c", "property": "Bader charges", "method": {"name": "r²SCAN, with Bader's analysis of the density", "program": "our DFT code", "known_error": "In our tests on over 100 crystals, our DFT code's and VASP's mean charges of an element differed by 0.01 e in the median, and by about 0.3 e at most, in perchlorates, where our DFT code's match a calculation with all the electrons."}, "notes": ["A Bader charge is not an oxidation state: in a salt it's usually smaller, and in an alloy it also counts how the atoms share the space.", "Our own script averages the atoms' charges, and gives any maximum of the density on a bond between two like atoms of a non-metal or metalloid to those atoms.", "The values leave out spin–orbit coupling.", "The remaining notes are on the crystal's structure and ground state.", "The gap of a halide in r²SCAN is typically 25 to 35% too narrow, by our tests."], "values": {"mean_charges_e": {"K": 0.9, "Hf": 2.92, "F": -0.79}, "mean_basin_volumes_Å3": {"K": 18.1, "Hf": 9.2, "F": 13.8}}, "structure": {"cell": {"a": 6.552, "b": 11.387, "c": 6.87, "beta": 90.95}, "sites": [["K", "8f", 0.021, 0.1561, 0.0024], ["Hf", "4e", 0, 0.4516, 0.25], ["F", "8f", 0.0337, 0.4011, 0.954], ["F", "8f", 0.1899, 0.3062, 0.2766], ["F", "8f", 0.2095, 0.0132, 0.2801]], "relaxed_in": "r²SCAN", "starting_structure": "a calculated one from the Materials Project"}, "ground_state": {"method": "r²SCAN", "program": "our DFT code", "energy_above_hull_meV_per_atom": 0, "magnetic_order": "none"}, "run_times": {"this_property": ["Our DFT code, r²SCAN single point with Bader charges (18 atoms, 144 k-points): 9 s on 16 vCPUs (AMD EPYC)."]}}